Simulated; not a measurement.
{"formula": "Sr3CaF8", "space_group": "I4/mmm", "property": "band gap", "method": {"name": "HSE06, without phonons or spin–orbit coupling, but for the values that name the coupling", "program": "dft"}, "notes": ["Coordinates of k are in the reciprocal axes of the conventional cell."], "values": {"band_gap_eV": 9.05, "gap_type": "direct", "valence_top_at": "Γ", "conduction_bottom_at": "Γ", "least_direct_gap_eV": 9.05, "band_gap_with_spin_orbit_eV": 9.05}, "structure": {"cell": {"a": 5.707, "c": 11.401}, "sites": [["Sr", "2a", 0, 0, 0], ["Sr", "4d", 0, 0.5, 0.25], ["Ca", "2b", 0, 0, 0.5], ["F", "16m", 0.243, 0.243, 0.3781]], "relaxed_in": "r²SCAN", "starting_structure": "a calculated one from the Alexandria database"}, "ground_state": {"method": "r²SCAN", "program": "dft", "energy_above_hull_meV_per_atom": 10, "band_gap_eV": 7.62, "magnetic_order": "none"}, "notes_on_the_results": {"notes": ["The valence bands are as high at the zone-boundary point k = (0, 0, 1), to within 0.01 eV.", "Spin–orbit coupling doesn't change the gap in r²SCAN on this structure, and so is taken not to change HSE06's."], "on_the_method": {"known_error": "In our tests on 19 halides to which it gave over 6 eV, HSE06 was 2 eV narrower than the measured gap on average."}}, "run_times": {"this_property": ["HSE06 single point with band energies (12 atoms, 32 k-points, bands at 3 k-points): 14 s on 16 vCPUs (AMD EPYC).", "r²SCAN+SOC single point with band energies (12 atoms, 75 k-points, with a search for the band edges over many further k-points): 12 s on 16 vCPUs (AMD EPYC).", "Together these used 6.9 vCPU-minutes.", "Of these, the runs added for a study of the band edges with spin–orbit coupling (methods run: r²SCAN+SOC) used 3.2 vCPU-minutes.", "A calculation may also rest on runs that weren't added for it."]}}